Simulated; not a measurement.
{"series": "exchange with a surface group, as the crystal changes (reaction: Ga(C₂H₅)₃(g) + H* → Ga(C₂H₅)₂* + C₂H₆(g); face: (001)-2×2; cover of the other sites: H; at a surface P atom)", "what_changes": "the crystal", "about": "These values are gathered from the members' own records, and the series may have further members that aren't given here. A pair of members is compared in the methods that have both. The methods disagree on it if two put it in opposite orders, each by more than any stated margin, and it's otherwise too close to tell if one is within that margin. Signs are counted likewise. A percentage is null where the mean size is within the margin. Agreement between methods doesn't show that they're right.", "quantities": [{"quantity": "the barrier from the lowest earlier minimum on the surface to the saddle, in eV", "methods_and_checks": ["Plane-wave PAW DFT on slabs in the DFT code, with no zero-point terms. A learned potential proposed the structures, r²SCAN+rVV10 converged them, and any other method is a single point on those. This sort of step hasn't been checked against measurements. Where 17 of our saddles' energies from the gas were set against experiments, mostly for small molecules on silicon and metals, r²SCAN+rVV10 was off by 0.38 eV on average (70% of their mean size), and too low in 16. On the same structures the error was 0.30 eV (55%) in rev-vdW-DF2, 0.28 eV (51%) in RPBE. RPBE has no dispersion term, so can put a state that dispersion binds, as it does a large adsorbed molecule, far too high. The methods' agreement is therefore also counted without it."], "members": [{"member": "GaP", "note": "Its own record lists a doubt.", "r²SCAN+rVV10": 0.84, "HSE06-D3(BJ)": 0.87, "rev-vdW-DF2": 0.79, "RPBE": 0.67, "ωB97M-V": 1.15}, {"member": "InP", "note": "Its own record lists a doubt.", "r²SCAN+rVV10": 0.92, "HSE06-D3(BJ)": 0.95, "rev-vdW-DF2": 0.86, "RPBE": 0.65, "ωB97M-V": 1.23}, {"member": "In₀.₅Ga₀.₅P", "r²SCAN+rVV10": 0.96, "HSE06-D3(BJ)": 0.99, "rev-vdW-DF2": 0.9, "RPBE": 0.62, "ωB97M-V": 1.27}], "agreement": {"margin": 0.03, "all methods but RPBE": {"on_each_member's_sign": {"agree": 3, "disagree": 0}, "on_each_pair's_order": {"agree": 3, "disagree": 0}}, "all methods": {"on_each_member's_sign": {"agree": 3, "disagree": 0}, "on_each_pair's_order": {"agree": 0, "disagree": 1, "too_close_to_tell": 2}}, "HSE06-D3(BJ) against r²SCAN+rVV10": {"on_each_member's_sign": {"agree": 3, "disagree": 0}, "on_each_pair's_order": {"agree": 3, "disagree": 0}, "mean_difference": 0.03, "mean_absolute_difference_as_percent_of_the_mean_size": 3.3, "mean_absolute_difference_in_changes_between_members_as_percent_of_their_mean_size": 0.0}, "rev-vdW-DF2 against r²SCAN+rVV10": {"on_each_member's_sign": {"agree": 3, "disagree": 0}, "on_each_pair's_order": {"agree": 3, "disagree": 0}, "mean_difference": -0.0567, "mean_absolute_difference_as_percent_of_the_mean_size": 6.2, "mean_absolute_difference_in_changes_between_members_as_percent_of_their_mean_size": 8.3}, "ωB97M-V against r²SCAN+rVV10": {"on_each_member's_sign": {"agree": 3, "disagree": 0}, "on_each_pair's_order": {"agree": 3, "disagree": 0}, "mean_difference": 0.31, "mean_absolute_difference_as_percent_of_the_mean_size": 34.2, "mean_absolute_difference_in_changes_between_members_as_percent_of_their_mean_size": 0.0}, "RPBE against r²SCAN+rVV10": {"on_each_member's_sign": {"agree": 3, "disagree": 0}, "on_each_pair's_order": {"agree": 0, "disagree": 1, "too_close_to_tell": 2}, "mean_difference": -0.26, "mean_absolute_difference_as_percent_of_the_mean_size": 28.7, "mean_absolute_difference_in_changes_between_members_as_percent_of_their_mean_size": 141.7}}}, {"quantity": "the largest rise on the whole way from the reactants to the products, any desorption included, in eV", "methods_and_checks": ["Plane-wave PAW DFT on slabs in the DFT code, with no zero-point terms. A learned potential proposed the structures, r²SCAN+rVV10 converged them, and any other method is a single point on those. This sort of step hasn't been checked against measurements. Where 17 of our saddles' energies from the gas were set against experiments, mostly for small molecules on silicon and metals, r²SCAN+rVV10 was off by 0.38 eV on average (70% of their mean size), and too low in 16. On the same structures the error was 0.30 eV (55%) in rev-vdW-DF2, 0.28 eV (51%) in RPBE. RPBE has no dispersion term, so can put a state that dispersion binds, as it does a large adsorbed molecule, far too high. The methods' agreement is therefore also counted without it."], "members": [{"member": "GaP", "note": "Its own record lists a doubt.", "r²SCAN+rVV10": 0.84, "HSE06-D3(BJ)": 0.87, "rev-vdW-DF2": 0.79, "RPBE": 0.95, "ωB97M-V": 1.15}, {"member": "InP", "note": "Its own record lists a doubt.", "r²SCAN+rVV10": 0.92, "HSE06-D3(BJ)": 0.95, "rev-vdW-DF2": 0.86, "RPBE": 0.84, "ωB97M-V": 1.23}, {"member": "In₀.₅Ga₀.₅P", "r²SCAN+rVV10": 0.96, "HSE06-D3(BJ)": 0.99, "rev-vdW-DF2": 0.9, "RPBE": 0.85, "ωB97M-V": 1.27}], "agreement": {"margin": 0.03, "all methods but RPBE": {"on_each_member's_sign": {"agree": 3, "disagree": 0}, "on_each_pair's_order": {"agree": 3, "disagree": 0}}, "all methods": {"on_each_member's_sign": {"agree": 3, "disagree": 0}, "on_each_pair's_order": {"agree": 0, "disagree": 2, "too_close_to_tell": 1}}, "HSE06-D3(BJ) against r²SCAN+rVV10": {"on_each_member's_sign": {"agree": 3, "disagree": 0}, "on_each_pair's_order": {"agree": 3, "disagree": 0}, "mean_difference": 0.03, "mean_absolute_difference_as_percent_of_the_mean_size": 3.3, "mean_absolute_difference_in_changes_between_members_as_percent_of_their_mean_size": 0.0}, "rev-vdW-DF2 against r²SCAN+rVV10": {"on_each_member's_sign": {"agree": 3, "disagree": 0}, "on_each_pair's_order": {"agree": 3, "disagree": 0}, "mean_difference": -0.0567, "mean_absolute_difference_as_percent_of_the_mean_size": 6.2, "mean_absolute_difference_in_changes_between_members_as_percent_of_their_mean_size": 8.3}, "ωB97M-V against r²SCAN+rVV10": {"on_each_member's_sign": {"agree": 3, "disagree": 0}, "on_each_pair's_order": {"agree": 3, "disagree": 0}, "mean_difference": 0.31, "mean_absolute_difference_as_percent_of_the_mean_size": 34.2, "mean_absolute_difference_in_changes_between_members_as_percent_of_their_mean_size": 0.0}, "RPBE against r²SCAN+rVV10": {"on_each_member's_sign": {"agree": 3, "disagree": 0}, "on_each_pair's_order": {"agree": 0, "disagree": 2, "too_close_to_tell": 1}, "mean_difference": -0.0267, "mean_absolute_difference_as_percent_of_the_mean_size": 11.0, "mean_absolute_difference_in_changes_between_members_as_percent_of_their_mean_size": 183.3}}}, {"quantity": "the saddle's energy from the gas, in eV", "methods_and_checks": ["Plane-wave PAW DFT on slabs in the DFT code, with no zero-point terms. A learned potential proposed the structures, r²SCAN+rVV10 converged them, and any other method is a single point on those. This sort of step hasn't been checked against measurements. Where 17 of our saddles' energies from the gas were set against experiments, mostly for small molecules on silicon and metals, r²SCAN+rVV10 was off by 0.38 eV on average (70% of their mean size), and too low in 16. On the same structures the error was 0.30 eV (55%) in rev-vdW-DF2, 0.28 eV (51%) in RPBE. RPBE has no dispersion term, so can put a state that dispersion binds, as it does a large adsorbed molecule, far too high. The methods' agreement is therefore also counted without it."], "members": [{"member": "GaP", "note": "Its own record lists a doubt.", "r²SCAN+rVV10": -0.37, "HSE06-D3(BJ)": -0.54, "rev-vdW-DF2": -0.28, "RPBE": 0.95, "ωB97M-V": -0.13}, {"member": "InP", "note": "Its own record lists a doubt.", "r²SCAN+rVV10": -0.35, "HSE06-D3(BJ)": -0.51, "rev-vdW-DF2": -0.25, "RPBE": 0.84, "ωB97M-V": -0.09}, {"member": "In₀.₅Ga₀.₅P", "r²SCAN+rVV10": -0.36, "HSE06-D3(BJ)": -0.51, "rev-vdW-DF2": -0.26, "RPBE": 0.85, "ωB97M-V": -0.1}], "agreement": {"margin": 0.03, "all methods but RPBE": {"on_each_member's_sign": {"agree": 3, "disagree": 0}, "on_each_pair's_order": {"agree": 0, "disagree": 0, "too_close_to_tell": 3}}, "all methods": {"on_each_member's_sign": {"agree": 0, "disagree": 3}, "on_each_pair's_order": {"agree": 0, "disagree": 1, "too_close_to_tell": 2}}, "HSE06-D3(BJ) against r²SCAN+rVV10": {"on_each_member's_sign": {"agree": 3, "disagree": 0}, "on_each_pair's_order": {"agree": 0, "disagree": 0, "too_close_to_tell": 3}, "mean_difference": -0.16, "mean_absolute_difference_as_percent_of_the_mean_size": 44.4, "mean_absolute_difference_in_changes_between_members_as_percent_of_their_mean_size": null}, "rev-vdW-DF2 against r²SCAN+rVV10": {"on_each_member's_sign": {"agree": 3, "disagree": 0}, "on_each_pair's_order": {"agree": 0, "disagree": 0, "too_close_to_tell": 3}, "mean_difference": 0.0967, "mean_absolute_difference_as_percent_of_the_mean_size": 26.9, "mean_absolute_difference_in_changes_between_members_as_percent_of_their_mean_size": null}, "ωB97M-V against r²SCAN+rVV10": {"on_each_member's_sign": {"agree": 3, "disagree": 0}, "on_each_pair's_order": {"agree": 0, "disagree": 0, "too_close_to_tell": 3}, "mean_difference": 0.253, "mean_absolute_difference_as_percent_of_the_mean_size": 70.4, "mean_absolute_difference_in_changes_between_members_as_percent_of_their_mean_size": null}, "RPBE against r²SCAN+rVV10": {"on_each_member's_sign": {"agree": 0, "disagree": 3}, "on_each_pair's_order": {"agree": 0, "disagree": 0, "too_close_to_tell": 3}, "mean_difference": 1.24, "mean_absolute_difference_as_percent_of_the_mean_size": 344.4, "mean_absolute_difference_in_changes_between_members_as_percent_of_their_mean_size": null}}}, {"quantity": "the adsorption energy, in eV", "methods_and_checks": ["Plane-wave PAW DFT on slabs in the DFT code, with no zero-point terms. A learned potential proposed the structures, r²SCAN+rVV10 converged them, and any other method is a single point on those. This sort of step hasn't been checked against measurements. Where 17 of our saddles' energies from the gas were set against experiments, mostly for small molecules on silicon and metals, r²SCAN+rVV10 was off by 0.38 eV on average (70% of their mean size), and too low in 16. On the same structures the error was 0.30 eV (55%) in rev-vdW-DF2, 0.28 eV (51%) in RPBE. RPBE has no dispersion term, so can put a state that dispersion binds, as it does a large adsorbed molecule, far too high. The methods' agreement is therefore also counted without it."], "members": [{"member": "GaP", "note": "Its own record lists a doubt.", "r²SCAN+rVV10": -1.21, "HSE06-D3(BJ)": -1.41, "rev-vdW-DF2": -1.07, "RPBE": 0.28, "ωB97M-V": -1.27}, {"member": "InP", "note": "Its own record lists a doubt.", "r²SCAN+rVV10": -1.27, "HSE06-D3(BJ)": -1.46, "rev-vdW-DF2": -1.11, "RPBE": 0.19, "ωB97M-V": -1.32}, {"member": "In₀.₅Ga₀.₅P", "r²SCAN+rVV10": -1.32, "HSE06-D3(BJ)": -1.51, "rev-vdW-DF2": -1.16, "RPBE": 0.22, "ωB97M-V": -1.37}], "agreement": {"margin": 0.03, "all methods but RPBE": {"on_each_member's_sign": {"agree": 3, "disagree": 0}, "on_each_pair's_order": {"agree": 3, "disagree": 0}}, "all methods": {"on_each_member's_sign": {"agree": 0, "disagree": 3}, "on_each_pair's_order": {"agree": 2, "disagree": 0, "too_close_to_tell": 1}}, "HSE06-D3(BJ) against r²SCAN+rVV10": {"on_each_member's_sign": {"agree": 3, "disagree": 0}, "on_each_pair's_order": {"agree": 3, "disagree": 0}, "mean_difference": -0.193, "mean_absolute_difference_as_percent_of_the_mean_size": 15.3, "mean_absolute_difference_in_changes_between_members_as_percent_of_their_mean_size": 9.1}, "rev-vdW-DF2 against r²SCAN+rVV10": {"on_each_member's_sign": {"agree": 3, "disagree": 0}, "on_each_pair's_order": {"agree": 3, "disagree": 0}, "mean_difference": 0.153, "mean_absolute_difference_as_percent_of_the_mean_size": 12.1, "mean_absolute_difference_in_changes_between_members_as_percent_of_their_mean_size": 18.2}, "ωB97M-V against r²SCAN+rVV10": {"on_each_member's_sign": {"agree": 3, "disagree": 0}, "on_each_pair's_order": {"agree": 3, "disagree": 0}, "mean_difference": -0.0533, "mean_absolute_difference_as_percent_of_the_mean_size": 4.2, "mean_absolute_difference_in_changes_between_members_as_percent_of_their_mean_size": 9.1}, "RPBE against r²SCAN+rVV10": {"on_each_member's_sign": {"agree": 0, "disagree": 3}, "on_each_pair's_order": {"agree": 2, "disagree": 0, "too_close_to_tell": 1}, "mean_difference": 1.5, "mean_absolute_difference_as_percent_of_the_mean_size": 118.2, "mean_absolute_difference_in_changes_between_members_as_percent_of_their_mean_size": 72.7}}}, {"quantity": "the reaction energy, in eV", "methods_and_checks": ["Plane-wave PAW DFT on slabs in the DFT code, with no zero-point terms. A learned potential proposed the structures, r²SCAN+rVV10 converged them, and any other method is a single point on those. This sort of step hasn't been checked against measurements. Where 17 of our saddles' energies from the gas were set against experiments, mostly for small molecules on silicon and metals, r²SCAN+rVV10 was off by 0.38 eV on average (70% of their mean size), and too low in 16. On the same structures the error was 0.30 eV (55%) in rev-vdW-DF2, 0.28 eV (51%) in RPBE. RPBE has no dispersion term, so can put a state that dispersion binds, as it does a large adsorbed molecule, far too high. The methods' agreement is therefore also counted without it."], "members": [{"member": "GaP", "note": "Its own record lists a doubt.", "r²SCAN+rVV10": -1.59, "HSE06-D3(BJ)": -1.75, "rev-vdW-DF2": -1.49, "RPBE": -0.96, "ωB97M-V": -1.48}, {"member": "InP", "note": "Its own record lists a doubt.", "r²SCAN+rVV10": -1.64, "HSE06-D3(BJ)": -1.79, "rev-vdW-DF2": -1.53, "RPBE": -1.03, "ωB97M-V": -1.53}, {"member": "In₀.₅Ga₀.₅P", "r²SCAN+rVV10": -1.79, "HSE06-D3(BJ)": -1.95, "rev-vdW-DF2": -1.71, "RPBE": -1.1, "ωB97M-V": -1.67}], "agreement": {"margin": 0.03, "all methods but RPBE": {"on_each_member's_sign": {"agree": 3, "disagree": 0}, "on_each_pair's_order": {"agree": 3, "disagree": 0}}, "all methods": {"on_each_member's_sign": {"agree": 3, "disagree": 0}, "on_each_pair's_order": {"agree": 3, "disagree": 0}}, "HSE06-D3(BJ) against r²SCAN+rVV10": {"on_each_member's_sign": {"agree": 3, "disagree": 0}, "on_each_pair's_order": {"agree": 3, "disagree": 0}, "mean_difference": -0.157, "mean_absolute_difference_as_percent_of_the_mean_size": 9.4, "mean_absolute_difference_in_changes_between_members_as_percent_of_their_mean_size": 5.0}, "rev-vdW-DF2 against r²SCAN+rVV10": {"on_each_member's_sign": {"agree": 3, "disagree": 0}, "on_each_pair's_order": {"agree": 3, "disagree": 0}, "mean_difference": 0.0967, "mean_absolute_difference_as_percent_of_the_mean_size": 5.8, "mean_absolute_difference_in_changes_between_members_as_percent_of_their_mean_size": 15.0}, "ωB97M-V against r²SCAN+rVV10": {"on_each_member's_sign": {"agree": 3, "disagree": 0}, "on_each_pair's_order": {"agree": 3, "disagree": 0}, "mean_difference": 0.113, "mean_absolute_difference_as_percent_of_the_mean_size": 6.8, "mean_absolute_difference_in_changes_between_members_as_percent_of_their_mean_size": 5.0}, "RPBE against r²SCAN+rVV10": {"on_each_member's_sign": {"agree": 3, "disagree": 0}, "on_each_pair's_order": {"agree": 3, "disagree": 0}, "mean_difference": 0.643, "mean_absolute_difference_as_percent_of_the_mean_size": 38.4, "mean_absolute_difference_in_changes_between_members_as_percent_of_their_mean_size": 40.0}}}]}